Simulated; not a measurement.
{"material": "I4/mmm Pt₂Si(112) on Fm-3m Pd(100)", "family": "joints between two conductors", "design": {"substrate": "Pd", "film": "Pt2Si", "fit": 1}, "method": "One abrupt interface between two stoichiometric slabs in vacuum, at 0 K, with the film strained to the substrate. Indices are on the axes of each space group's standard setting. Each crystal was relaxed beforehand in r²SCAN+rVV10 in VASP. The learned potential PET-MAD ranked its faces and endings, and with D3 chose the arrangement, and but for magnetic metals and some other magnets set the film's thinning and inner displacements and each slab's far face, which DFT holds as they are. r²SCAN+rVV10 in our DFT code (PAW, 480 eV, dipole correction) relaxed up to 6 Å on each side of the interface, and the same atoms of each slab alone, for up to three pairs of endings. The values are those of the pair with the highest work of separation less the cost of its two cuts, which is the potential's less what the bare slabs gain in DFT.", "check_against_measurements": {"summary": "The works were compared with published values for 30 pairs. The 6 pairs of solid elements, whose values rest on estimated surface energies, were 0.27 J/m² off (root mean square), but the 24 of a metal on a carbide, nitride or boride, mostly measured as liquid drops and then raised by 28% (the median by which the solid metals' calculated surface energies exceed their liquids' measured surface tensions), were 1.3 J/m² too high on average, and their differences hardly beat predicting none (1.15 against 1.26 J/m²). The work functions of 41 faces, nearly all of elements, were 0.31 eV off, and 0.11 eV too low on average. Works between other compounds, and the distance, are unchecked. About a fifth of the library was added after this comparison: most of its magnets, ordered alloys and semimetals, every crystal of over 24 atoms, and those with Pr, Nd or a noble gas.", "properties": {"work of separation": {"bar": "missed, with an error in a change of 1.18 J/m², against a bar of 0.45 and 1.44 for predicting no change", "least_change_taken_as_resolved": "1.45 J/m²"}, "contact potential": {"bar": "missed, with an error in a change of 0.41 eV, against a bar of 0.30 and 0.82 for predicting no change", "least_change_taken_as_resolved": "0.45 eV"}}}, "warnings": ["Nothing tests how far the two crystals would react in time, or whether this interface could be grown. Other faces, endings or oxygen contents can give very different values."], "substrate": {"formula": "Pd", "space_group": "Fm-3m", "lattice_lengths_A": [3.897, 3.897, 3.897], "face": "(100)", "cells_in_the_ending": 1, "outer_planes_before_relaxing": "Pd, Pd at 1.9 Å", "bare_work_function_eV": 5.17}, "film": {"formula": "Pt2Si", "space_group": "I4/mmm", "lattice_lengths_A": [3.938, 3.938, 5.954], "face": "(112)", "cells_in_the_ending": 1, "outer_planes_before_relaxing": "Pt₂Si, Pt₂Si at 2.0 Å", "on_the_relaxed_bare_face": "each element's outermost atom lies at a depth of 0.0 Å for Si and 0.1 Å for Pt", "note": "The lattice lengths are the unstrained crystal's, and the bare levels the strained film's.", "bare_work_function_eV": 5.3}, "fit": "2 cells of Pt₂Si(112) on 6 of Pd(100), with [1-10] along [011], in 45.6 Å² and 72 atoms; the film is strained by +1.4% and −1.0% in the plane and −0.2% along its normal", "values": {"work_of_separation_J_per_m2": 3.59, "shortest_distance_across_A": 2.24, "contact_potential_eV": 0.13}, "standard_errors": {}, "definitions": {"work_of_separation_J_per_m2": "The energy to part the interface into two relaxed slabs, with the film still strained.", "shortest_distance_across_A": "The shortest distance between an atom of the substrate and one of the film.", "contact_potential_eV": "The film's work function less the substrate's, on the bare faces that join."}, "search": ["the learned potential PET-MAD, with D3's dispersion, relaxed 32 placings, and has a work of separation of 3.86 J/m² for this one", "Pt₂Si ends, before relaxing and in one cell of its face, in Pt₂Si, Pt₂Si at 2.0 Å"], "other_endings": [], "bonding": "shortest distance across 2.24 Å (Si–Pd, the film's atom first); contacts within 1.17 times their covalent radii and 0.7 Å of both atoms' shortest: Si–Pd 6.6 per nm² at 2.24–2.41 Å, Pt–Pd 26.3 per nm² at 2.72–2.95 Å", "structure": {"cell_A": [[5.512, 0.0, 0.0], [0.0, 8.267, 0.0], [0.0, 0.0, 35.84]], "symbols": "Pd Pd Pd Pd Pd Pd Pd Pd Pd Pd Pd Pd Pd Pd Pd Pd Pd Pd Pd Pd Pd Pd Pd Pd Pd Pd Pd Pd Pd Pd Pd Pd Pd Pd Pd Pd Pt Pt Si Pt Pt Si Pt Pt Si Pt Pt Si Pt Pt Si Pt Pt Si Pt Pt Si Pt Pt Si Pt Pt Si Pt Pt Si Pt Pt Si Pt Pt Si", "substrate_atoms": 36, "positions_from_the_learned_potential_A": [[1.38, 1.38, 7.01], [0.0, 0.0, 8.93], [1.38, 1.38, 10.86], [5.51, 0.0, 12.82], [1.4, 1.35, 14.75], [5.5, 8.27, 16.66], [1.38, 4.13, 7.01], [0.0, 2.76, 8.93], [1.38, 4.13, 10.86], [0.0, 2.74, 12.79], [1.39, 4.13, 14.68], [0.0, 2.81, 16.62], [1.38, 6.89, 7.01], [0.0, 5.51, 8.93], [1.38, 6.89, 10.86], [0.0, 5.53, 12.79], [1.4, 6.92, 14.76], [0.0, 5.47, 16.62], [4.14, 1.38, 7.01], [2.76, 0.0, 8.93], [4.14, 1.38, 10.86], [2.75, 0.0, 12.78], [4.11, 1.35, 14.75], [2.75, 8.25, 17.06], [4.14, 4.13, 7.01], [2.76, 2.76, 8.93], [4.14, 4.13, 10.86], [2.76, 2.74, 12.78], [4.13, 4.13, 14.68], [2.76, 2.81, 16.63], [4.14, 6.89, 7.01], [2.76, 5.51, 8.93], [4.14, 6.89, 10.86], [2.76, 5.53, 12.78], [4.11, 6.91, 14.75], [2.76, 5.44, 16.63], [1.42, 0.16, 28.71], [4.11, 0.17, 28.72], [2.77, 2.23, 28.83], [4.15, 2.21, 26.77], [1.37, 2.2, 26.77], [0.01, 0.13, 26.82], [1.39, 0.08, 24.78], [4.14, 0.08, 24.78], [2.76, 2.15, 24.78], [4.14, 2.13, 22.77], [1.38, 2.13, 22.77], [0.01, 0.03, 22.82], [1.4, 0.0, 20.88], [4.12, 0.0, 20.88], [2.76, 2.1, 20.74], [4.13, 1.92, 18.79], [1.4, 1.92, 18.79], [0.01, 8.25, 18.9], [1.42, 4.3, 28.71], [4.11, 4.3, 28.72], [2.77, 6.37, 28.83], [4.15, 6.34, 26.77], [1.37, 6.34, 26.77], [0.01, 4.27, 26.82], [1.39, 4.21, 24.78], [4.14, 4.21, 24.78], [2.76, 6.28, 24.78], [4.14, 6.2, 22.78], [1.38, 6.2, 22.78], [0.01, 4.17, 22.72], [1.38, 4.13, 20.67], [4.14, 4.13, 20.67], [2.76, 6.18, 20.76], [4.12, 6.31, 18.81], [1.4, 6.31, 18.81], [0.01, 4.13, 18.6]], "relaxed_positions_A": [[1.38, 1.38, 7.01], [0.0, 0.0, 8.93], [1.38, 1.38, 10.86], [5.51, 0.0, 12.81], [1.41, 1.35, 14.77], [5.5, 8.26, 16.7], [1.38, 4.13, 7.01], [0.0, 2.76, 8.93], [1.38, 4.13, 10.86], [0.0, 2.74, 12.79], [1.38, 4.13, 14.69], [0.0, 2.8, 16.65], [1.38, 6.89, 7.01], [0.0, 5.51, 8.93], [1.38, 6.89, 10.86], [0.0, 5.53, 12.79], [1.41, 6.92, 14.77], [0.0, 5.46, 16.65], [4.14, 1.38, 7.01], [2.76, 0.0, 8.93], [4.14, 1.38, 10.86], [2.76, 0.0, 12.78], [4.11, 1.35, 14.77], [2.75, 8.26, 17.13], [4.14, 4.13, 7.01], [2.76, 2.76, 8.93], [4.14, 4.13, 10.86], [2.76, 2.74, 12.78], [4.13, 4.13, 14.69], [2.76, 2.82, 16.65], [4.14, 6.89, 7.01], [2.76, 5.51, 8.93], [4.14, 6.89, 10.86], [2.76, 5.53, 12.78], [4.11, 6.92, 14.77], [2.76, 5.44, 16.65], [1.42, 0.14, 28.75], [4.11, 0.14, 28.75], [2.77, 2.21, 28.87], [4.15, 2.18, 26.81], [1.38, 2.18, 26.81], [0.01, 0.11, 26.86], [1.39, 0.06, 24.82], [4.14, 0.06, 24.82], [2.76, 2.12, 24.82], [4.15, 2.12, 22.82], [1.38, 2.12, 22.82], [0.01, 0.02, 22.85], [1.41, 0.01, 20.91], [4.12, 0.01, 20.91], [2.76, 2.1, 20.8], [4.13, 1.96, 18.84], [1.4, 1.96, 18.84], [0.01, 8.26, 18.94], [1.42, 4.27, 28.75], [4.11, 4.28, 28.75], [2.77, 6.34, 28.87], [4.15, 6.31, 26.81], [1.38, 6.31, 26.81], [0.01, 4.24, 26.86], [1.39, 4.19, 24.82], [4.14, 4.19, 24.82], [2.76, 6.26, 24.82], [4.15, 6.2, 22.82], [1.38, 6.2, 22.82], [0.01, 4.16, 22.77], [1.38, 4.14, 20.74], [4.15, 4.14, 20.74], [2.76, 6.18, 20.81], [4.13, 6.3, 18.85], [1.4, 6.3, 18.85], [0.01, 4.13, 18.65]], "largest_force_eV_per_A": 0.035}, "run_times": ["structure search with the learned potential PET-MAD and D3 (72 atoms): 107 s on 16 vCPUs (AMD EPYC).", "r²SCAN+rVV10 relaxation of a slab in our DFT code, 3 runs (36 to 72 atoms): 21 to 154 s each on 16 vCPUs (AMD EPYC).", "r²SCAN+rVV10 single point of a slab in our DFT code, 3 runs (36 to 72 atoms): 30 to 111 s each on 16 vCPUs (AMD EPYC)."]}